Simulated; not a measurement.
{"material": "K(110) on NbSi₂(11−21) (C40 structure)", "family": "metal films on silicides and a germanide", "design": {"metal": "K(110)", "substrate": "NbSi2(11-21)"}, "interface": "K(110) on NbSi₂(11−21) (C40 structure)", "metal_structure": "bcc", "model": "A clean film on a clean face, at 0 K. It is strained to a common cell with at least six of its atoms to a layer, and never to a smaller one or a multiple of that, even where the two lattices match, so it usually meets the face at many different sites. The work of adhesion is the work to part them, or twice the metal's surface energy if that is less. The contact angle follows from it by the Young–Dupré equation.", "method": "r²SCAN+rVV10 with PAW at 450 eV, in the DFT code. The learned potential PET-MAD searched for the face's reconstruction and the film's placing, and DFT relaxed the lowest that it found, with the ceramic's lower half held and the film's outer layers rigid. There is no dipole correction. Each material's crystal and surface energy, and an insulator's band edges, were calculated once beforehand, and aren't among this design's timed runs.", "check_against_measurements": {"summary": "No measurement of wetting was found for these crystals, so the values are unchecked. On insulating oxides and halides, the same method's changes were 0.73 J/m² off, against 0.84 for predicting none.", "properties": {}}, "warnings": ["To fit the cell, the film is strained by over 7% in one direction, far more than a thick film would hold. The work to part is that strained film's, while the metal's surface energy, which sets the contact angle and caps the work of adhesion, is the unstrained one."], "caution": "Some of these results are doubtful; see the notes after them.", "work_of_adhesion_J_per_m2": 0.26, "work_to_part_J_per_m2": 0.98, "work_to_part_before_sides_relax_J_per_m2": 1.04, "work_to_part_by_PET_MAD_J_per_m2": 0.8, "given_back_as_sides_relax_J_per_m2": {"film": 0.04, "ceramic": 0.02}, "contact_angle_degrees": 0, "metal_surface_energy_J_per_m2": 0.13, "ceramic_surface_energy_mean_of_both_faces_J_per_m2": 2.28, "first_layer_above_highest_ceramic_atom_angstrom": 2.58, "first_layer_to_nearest_ceramic_atom": {"K–Si": {"least_angstrom": 3.18, "mean_angstrom": 3.3, "film_atoms": 6, "film_atoms_near_the_least": 5, "near_means_within_angstrom": 0.35}, "K–Nb": {"least_angstrom": 3.48, "mean_angstrom": 3.78, "film_atoms": 6, "film_atoms_near_the_least": 3, "near_means_within_angstrom": 0.35}}, "in_the_top_angstrom_of_a_cell_of_the_bare_face": "6 Si and 3 Nb", "area_angstrom2": 116.0, "film_principal_strains": [0.0781, -0.0977], "angle_as_laid_between_film_shortest_in_plane_bond_and_face_shortest_repeat_degrees": 14.1, "k_mesh": [3, 2, 1], "crystals": ["NbSi₂ is indexed in P6222, with a = 4.783 Å, c = 6.579 Å, as DFT relaxed it. It started from the Crystallography Open Database's entry 1532204, which PET-MAD relaxed first."], "structure_relaxed_by_PET_MAD": {"cell_angstrom": [[-4.219, 7.13, 0.0], [-12.049, -7.13, 0.0], [0.0, 0.0, 32.595]], "elements": ["Si", "Si", "Nb", "Nb", "Si", "Si", "Si", "Si", "Si", "Si", "Nb", "Nb", "Si", "Si", "Nb", "Nb", "Si", "Si", "Si", "Si", "Nb", "Nb", "Si", "Si", "Si", "Si", "Si", "Si", "Nb", "Nb", "Si", "Si", "Nb", "Nb", "Si", "Si", "Si", "Si", "Nb", "Nb", "Si", "Si", "Si", "Si", "Si", "Si", "Nb", "Nb", "Si", "Si", "Nb", "Nb", "Si", "Si", "Si", "Si", "Nb", "Nb", "Si", "Si", "Nb", "Nb", "Si", "Si", "Si", "Si", "Si", "Si", "Nb", "Nb", "Si", "Si", "K", "K", "K", "K", "K", "K", "K", "K", "K", "K", "K", "K", "K", "K", "K", "K", "K", "K", "K", "K", "K", "K", "K", "K"], "positions_angstrom": [[-11.003, -2.495, 5.5], [-7.088, 4.636, 5.5], [-12.368, -0.097, 5.618], [-4.234, -0.097, 5.618], [-5.498, 2.264, 5.646], [-9.413, -4.866, 5.646], [-3.951, 4.312, 5.845], [-7.866, -2.818, 5.845], [-2.409, 1.698, 5.892], [-10.544, 1.698, 5.892], [-9.277, -0.609, 5.936], [-1.142, -0.609, 5.936], [-13.414, -2.307, 6.196], [-5.279, -2.307, 6.196], [-12.003, -4.702, 6.349], [-8.088, 2.428, 6.349], [-6.748, 0.116, 6.238], [-14.882, 0.116, 6.238], [-4.27, 1.526, 7.702], [-12.404, 1.526, 7.702], [-5.663, 3.879, 7.78], [-9.578, -3.251, 7.78], [-10.955, -0.915, 7.817], [-2.821, -0.915, 7.817], [-1.043, 0.904, 8.132], [-9.177, 0.904, 8.132], [-3.922, 5.809, 8.062], [-7.837, -1.321, 8.062], [-2.459, 3.388, 8.029], [-6.374, -3.742, 8.029], [-6.728, 1.596, 8.445], [-10.642, -5.534, 8.445], [-13.456, -0.742, 8.499], [-5.321, -0.742, 8.499], [-12.049, -3.081, 8.552], [-8.134, 4.05, 8.552], [-9.579, -1.638, 9.956], [-5.656, 5.489, 9.948], [-2.841, 0.746, 10.009], [-10.976, 0.746, 10.019], [-4.179, 3.086, 10.066], [-8.106, -4.044, 10.055], [-14.484, -2.201, 10.369], [-6.361, -2.203, 10.346], [-13.148, -4.48, 10.425], [-9.229, 2.653, 10.379], [-7.817, 0.217, 10.421], [-11.721, -6.914, 10.431], [-12.02, -1.532, 10.692], [-3.88, -1.524, 10.67], [-10.642, -3.88, 10.826], [-6.728, 3.245, 10.787], [-5.327, 0.891, 10.803], [-13.468, 0.906, 10.844], [-2.85, 2.37, 12.313], [-10.991, 2.401, 12.216], [-4.235, 4.671, 12.194], [-8.149, -2.449, 12.187], [-9.576, -0.01, 12.3], [-1.49, -0.092, 12.21], [-13.092, -2.872, 12.572], [-4.943, -2.856, 12.524], [-11.799, -5.281, 12.736], [-7.887, 1.958, 12.769], [-14.552, -0.594, 12.693], [-6.383, -0.623, 12.582], [-5.407, 2.245, 12.904], [-9.195, -4.84, 12.972], [-3.95, 0.038, 12.885], [-12.056, 0.06, 12.892], [-10.565, -2.146, 13.081], [-6.657, 4.844, 13.118], [-5.305, 7.055, 15.375], [-8.241, 10.151, 15.68], [-12.252, 6.784, 15.33], [-14.906, 3.114, 15.736], [-10.438, 2.753, 15.482], [-17.411, 6.37, 16.105], [-3.864, 5.938, 19.752], [-5.644, 9.713, 19.56], [-8.875, 6.232, 18.96], [-12.469, 2.461, 19.68], [-11.406, 9.554, 19.522], [-14.476, 6.097, 19.598], [-6.442, 5.936, 23.346], [-8.552, 9.501, 23.346], [-11.865, 5.936, 23.346], [-15.178, 2.371, 23.346], [-9.755, 2.371, 23.346], [-17.288, 5.936, 23.346], [-3.731, 5.936, 27.095], [-5.84, 9.501, 27.095], [-9.153, 5.936, 27.095], [-12.467, 2.371, 27.095], [-11.263, 9.501, 27.095], [-14.576, 5.936, 27.095]]}, "structure_relaxed_by_DFT": {"cell_angstrom": [[-4.219, 7.13, 0.0], [-12.049, -7.13, 0.0], [0.0, 0.0, 32.595]], "elements": ["Si", "Si", "Nb", "Nb", "Si", "Si", "Si", "Si", "Si", "Si", "Nb", "Nb", "Si", "Si", "Nb", "Nb", "Si", "Si", "Si", "Si", "Nb", "Nb", "Si", "Si", "Si", "Si", "Si", "Si", "Nb", "Nb", "Si", "Si", "Nb", "Nb", "Si", "Si", "Si", "Si", "Nb", "Nb", "Si", "Si", "Si", "Si", "Si", "Si", "Nb", "Nb", "Si", "Si", "Nb", "Nb", "Si", "Si", "Si", "Si", "Nb", "Nb", "Si", "Si", "Nb", "Nb", "Si", "Si", "Si", "Si", "Si", "Si", "Nb", "Nb", "Si", "Si", "K", "K", "K", "K", "K", "K", "K", "K", "K", "K", "K", "K", "K", "K", "K", "K", "K", "K", "K", "K", "K", "K", "K", "K"], "positions_angstrom": [[-11.003, -2.495, 5.5], [-7.088, 4.636, 5.5], [-12.368, -0.097, 5.618], [-4.234, -0.097, 5.618], [-5.498, 2.264, 5.646], [-9.413, -4.866, 5.646], [-3.951, 4.312, 5.845], [-7.866, -2.818, 5.845], [-2.409, 1.698, 5.892], [-10.544, 1.698, 5.892], [-9.277, -0.609, 5.936], [-1.142, -0.609, 5.936], [-13.414, -2.307, 6.196], [-5.279, -2.307, 6.196], [-12.003, -4.702, 6.349], [-8.088, 2.428, 6.349], [-6.748, 0.116, 6.238], [-14.882, 0.116, 6.238], [-4.27, 1.526, 7.702], [-12.404, 1.526, 7.702], [-5.663, 3.879, 7.78], [-9.578, -3.251, 7.78], [-10.955, -0.915, 7.817], [-2.821, -0.915, 7.817], [-1.043, 0.904, 8.132], [-9.177, 0.904, 8.132], [-3.922, 5.809, 8.062], [-7.837, -1.321, 8.062], [-2.459, 3.388, 8.029], [-6.374, -3.742, 8.029], [-6.728, 1.596, 8.445], [-10.642, -5.534, 8.445], [-13.456, -0.742, 8.499], [-5.321, -0.742, 8.499], [-12.049, -3.081, 8.552], [-8.134, 4.05, 8.552], [-9.595, -1.635, 9.959], [-5.676, 5.495, 9.953], [-2.85, 0.736, 9.999], [-10.978, 0.734, 10.007], [-4.181, 3.1, 10.057], [-8.111, -4.036, 10.042], [-14.478, -2.218, 10.374], [-6.35, -2.233, 10.34], [-13.175, -4.477, 10.452], [-9.252, 2.654, 10.417], [-7.84, 0.211, 10.467], [-11.748, -6.919, 10.472], [-12.035, -1.552, 10.673], [-3.894, -1.547, 10.66], [-10.64, -3.888, 10.783], [-6.727, 3.25, 10.749], [-5.331, 0.909, 10.777], [-13.472, 0.91, 10.808], [-2.893, 2.386, 12.313], [-11.027, 2.403, 12.22], [-4.282, 4.682, 12.155], [-8.192, -2.444, 12.138], [-9.61, 0.002, 12.334], [-1.527, -0.05, 12.242], [-13.095, -2.87, 12.591], [-4.961, -2.854, 12.537], [-11.84, -5.217, 12.713], [-7.937, 1.993, 12.714], [-14.516, -0.659, 12.632], [-6.35, -0.686, 12.519], [-5.382, 2.292, 12.84], [-9.191, -4.805, 12.911], [-3.948, 0.068, 12.857], [-12.056, 0.08, 12.843], [-10.61, -2.16, 12.964], [-6.699, 4.886, 13.007], [-5.366, 7.038, 15.402], [-8.242, 10.156, 15.654], [-12.167, 6.841, 15.332], [-14.918, 3.171, 15.763], [-10.499, 2.686, 15.398], [-17.52, 6.351, 15.976], [-3.806, 5.987, 19.699], [-5.664, 9.7, 19.53], [-8.953, 6.163, 18.872], [-12.411, 2.483, 19.625], [-11.336, 9.594, 19.537], [-14.431, 6.115, 19.506], [-6.425, 5.947, 23.362], [-8.535, 9.512, 23.362], [-11.848, 5.947, 23.362], [-15.161, 2.382, 23.362], [-9.738, 2.382, 23.362], [-17.271, 5.947, 23.362], [-3.714, 5.947, 27.11], [-5.824, 9.512, 27.11], [-9.137, 5.947, 27.11], [-12.45, 2.382, 27.11], [-11.246, 9.512, 27.11], [-14.56, 5.947, 27.11]]}, "work_of_adhesion_is_capped": "The calculated work to part is larger than the metal's own work of cohesion, so the work of adhesion is the latter. The work to part is the interface's, and a margin of under about 0.1 J/m² doesn't settle which would break first.", "notes_on_the_results": {"warnings": ["The first layer's atoms have moved sideways against one another by 0.6 Å in rms, so that layer has turned or rearranged under the rest of the film, and the results are for that structure. In PET-MAD this placing takes 0.80 J/m² to part, against a median of 0.80 for all 16."]}, "run_times": ["search of a film's placings with PET-MAD (96 atoms): 62 s on 16 vCPUs (Intel Xeon).", "r²SCAN+rVV10 relaxation of a slab, 5 runs (24 to 96 atoms): 13 to 127 s each on 16 vCPUs (AMD EPYC, Intel Xeon)."]}